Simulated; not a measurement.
{"formula": "CaLaCuTe2Se", "space_group": "Cmcm", "property": "Bader charges", "method": {"name": "r²SCAN+rVV10, with Bader's analysis of the density", "program": "our DFT code", "known_error": "In our tests on over 100 crystals, our DFT code's and VASP's mean charges of an element differed by 0.01 e in the median, and by about 0.3 e at most, in perchlorates, where our DFT code's match a calculation with all the electrons."}, "notes": ["A Bader charge is not an oxidation state: in a salt it's usually smaller, and in an alloy it also counts how the atoms share the space.", "Our own script averages the atoms' charges, and gives any maximum of the density on a bond between two like atoms of a non-metal or metalloid to those atoms.", "The values leave out spin–orbit coupling.", "The remaining notes are on the crystal's structure and ground state.", "r²SCAN+rVV10 puts Cu's and Ag's filled d levels too high, so such a compound's gap is typically 0.6 to 1.1 eV too narrow, and can close."], "values": {"mean_charges_e": {"Ca": 1.51, "La": 1.72, "Cu": 0.18, "Te": -1.1, "Se": -1.22}, "mean_basin_volumes_Å3": {"Ca": 15.2, "La": 21.9, "Cu": 16.2, "Te": 40.7, "Se": 32.1}}, "structure": {"cell": {"a": 4.265, "b": 13.949, "c": 11.228}, "sites": [["Ca", "4c", 0, 0.2677, 0.25], ["La", "4a", 0, 0, 0], ["Cu", "4c", 0, 0.5245, 0.25], ["Te", "8f", 0, 0.3461, 0.5806], ["Se", "4c", 0, 0.9223, 0.25]], "relaxed_in": "r²SCAN+rVV10", "starting_structure": "a calculated one from the Open Quantum Materials Database"}, "ground_state": {"method": "r²SCAN+rVV10", "program": "our DFT code", "energy_above_hull_meV_per_atom": 106, "magnetic_order": "none"}, "run_times": {"this_property": ["Our DFT code, r²SCAN+rVV10 single point with Bader charges (12 atoms, 108 k-points): 49 s on 4 vCPUs (AMD EPYC)."]}}